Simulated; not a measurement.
{"material": "amorphous Ti₀.₉Sn₀.₁O₂ on GaN", "family": "amorphous insulators on GaN and silicon carbide", "design": {"channel": "GaN", "host": "Ti", "guest": "Sn", "share": 0.1, "nitrogen": 0}, "what": "one cell of amorphous Ti₀.₉Sn₀.₁O₂", "formula": "Sn4Ti31O70", "method": "Quenched from the melt with the learned potential PET-MAD, which also gave the vibrations, and relaxed with its cell in r²SCAN (our DFT code). The gap with vibrations is from one snapshot, so its difference from the gap at rest is noisy. A gap is at Γ. It passes over one filled level for every 20 anions, and up to as many empty ones that are spread over fewer than ten atoms. Our DFT code is version 0.2.0, and VASP is version 6.6.1, in our patched build r10. PET-MAD gives forces in two ways, as the gradient of its energy and by a quicker direct prediction, which needn't agree with it. This cell was quenched with the gradient, and the glasses in the method's own check against measurements with the direct forces. The optical permittivity is from r²SCAN in VASP.", "check_against_measurements": {"summary": "Barriers for holes were compared with 18 photoemission values from three groups, mostly of simple oxides on GaN. A change of insulator within one group's values was 0.63 eV off, against 1.03 eV for predicting no change, but among the metal oxides alone it was hardly better than predicting no change. Barriers for electrons failed the same check (1.6 eV off, no better than no change), and oxynitrides, the interface's own dipole and the other properties are unchecked.", "properties": {"barrier for holes": {"bar": "missed, with an error in a change of 0.63 eV, where 0.5 was allowed and predicting no change gives 1.03", "least_change_taken_as_resolved": "0.65 eV"}}, "failed": {"barrier for electrons": "an error in a change of 1.63 eV, against a bar of 0.50 and 1.60 for predicting no change"}}, "known_limit": "Against 12 measured cases on GaN and SiC, ten of this method's conduction edges were within about 0.8 eV, as often high as low. MgO's was about 3 eV too low, and that of an oxide of Al and Ti 1.5 eV too high. So a change in the barrier for electrons between insulators was no better than predicting none.", "caveats": ["By our own rule, a cell is partly crystallised if its cations' strongest Bragg peak is over half a perfect crystal's. Glassy ones have 0.15 to 0.4 of it, and some lie between.", "The hybrid's gaps of these glasses can miss those of real films by about 2 eV either way. Silica's is 9.9 eV against a measured 8.9 (Afanas'ev and Stesmans, 2000), and MgO's barriers on GaN are 2.3 eV for holes and 0.1 for electrons, against a measured 1.2 and 2.8 (Supardan and colleagues, 2019)."], "quench_ps": 13.8, "partly_crystallised": false, "density_g_cm3": 3.64, "optical_permittivity_zz": 4.663, "gap_ev": {"r2scan": 3.299, "hse06": 4.467, "dielectric_dependent_pbe0": 4.891, "dielectric_dependent_pbe0_with_vibrations": 4.527}, "cations": {"Sn": {"anions_around": 5.25, "median_bond_angstrom": 2.03}, "Ti": {"anions_around": 5.194, "median_bond_angstrom": 1.906}}, "largest_force_left_ev_angstrom": 0.018, "structure_from_learned_potential": {"lattice_angstrom": [[11.325, 0.0, 0.0], [0.0, 11.325, 0.0], [0.0, 0.0, 11.325]], "sites_fractional": [["O", 0.4988, 0.8338, 0.3566], ["O", 0.6397, 0.5447, 0.9818], ["O", 0.1906, 0.7169, 0.6618], ["O", 0.8623, 0.4568, 0.0665], ["O", 0.2699, 0.2731, 0.1409], ["O", 0.8815, 0.8987, 0.7739], ["O", 0.514, 0.2682, 0.2268], ["Ti", 0.826, 0.3013, 0.4561], ["Ti", 0.8773, 0.9384, 0.5828], ["O", 0.8523, 0.1018, 0.8792], ["Ti", 0.4914, 0.4688, 0.2408], ["O", 0.6939, 0.2924, 0.0657], ["O", 0.7588, 0.6498, 0.2153], ["Ti", 0.1964, 0.3694, 0.8228], ["Ti", 0.3703, 0.7472, 0.2809], ["O", 0.2585, 0.6391, 0.2907], ["Ti", 0.83, 0.7402, 0.7507], ["O", 0.3198, 0.3862, 0.9121], ["O", 0.7324, 0.609, 0.7138], ["O", 0.1938, 0.1036, 0.5639], ["Ti", 0.6766, 0.2599, 0.237], ["Ti", 0.8084, 0.201, 0.7469], ["Ti", 0.6376, 0.6769, 0.5836], ["O", 0.9669, 0.2287, 0.4628], ["O", 0.2138, 0.3261, 0.4497], ["O", 0.0317, 0.2632, 0.1824], ["Ti", 0.998, 0.8325, 0.0835], ["O", 0.5238, 0.0403, 0.5155], ["O", 0.2785, 0.3967, 0.6752], ["O", 0.1139, 0.0008, 0.7895], ["Sn", 0.4326, 0.8946, 0.5134], ["O", 0.6439, 0.9931, 0.9531], ["O", 0.1028, 0.3805, 0.9752], ["O", 0.0304, 0.8875, 0.5558], ["Ti", 0.2459, 0.0672, 0.7084], ["O", 0.4716, 0.2832, 0.5531], ["Ti", 0.6387, 0.7408, 0.286], ["O", 0.6755, 0.6883, 0.4304], ["O", 0.0355, 0.7445, 0.2129], ["Sn", 0.1051, 0.7002, 0.8302], ["O", 0.6781, 0.2163, 0.4097], ["O", 0.9531, 0.2559, 0.7605], ["O", 0.1542, 0.5344, 0.7981], ["Ti", 0.5855, 0.1799, 0.5595], ["Ti", 0.1272, 0.1929, 0.4469], ["Ti", 0.2868, 0.9059, 0.0212], ["Sn", 0.5082, 0.0853, 0.8524], ["O", 0.7533, 0.7689, 0.8994], ["O", 0.3887, 0.6296, 0.7587], ["O", 0.3421, 0.8135, 0.1387], ["Ti", 0.8103, 0.5013, 0.2216], ["O", 0.63, 0.1309, 0.7333], ["Ti", 0.0363, 0.1286, 0.8487], ["Ti", 0.3865, 0.7897, 0.7842], ["O", 0.4789, 0.2005, 0.9744], ["O", 0.652, 0.4431, 0.2412], ["O", 0.7304, 0.281, 0.6077], ["O", 0.5013, 0.6393, 0.2566], ["O", 0.8518, 0.9869, 0.4281], ["O", 0.3248, 0.5526, 0.5244], ["O", 0.7272, 0.8847, 0.2577], ["O", 0.7391, 0.101, 0.1986], ["Ti", 0.6424, 0.9619, 0.1226], ["Ti", 0.0214, 0.4037, 0.1142], ["O", 0.0006, 0.722, 0.9685], ["O", 0.152, 0.4992, 0.1544], ["O", 0.4176, 0.4256, 0.3671], ["O", 0.2537, 0.7795, 0.8879], ["O", 0.3356, 0.9106, 0.6682], ["O", 0.3873, 0.1305, 0.7339], ["Ti", 0.2673, 0.4112, 0.0655], ["Ti", 0.0971, 0.6171, 0.2815], ["O", 0.9677, 0.5069, 0.2631], ["O", 0.6009, 0.7975, 0.1044], ["O", 0.5116, 0.7714, 0.616], ["O", 0.1751, 0.2089, 0.7951], ["O", 0.2733, 0.0506, 0.1039], ["O", 0.4045, 0.4778, 0.1087], ["Ti", 0.844, 0.9986, 0.2735], ["O", 0.5102, 0.0218, 0.1649], ["O", 0.1678, 0.1185, 0.3152], ["Ti", 0.7995, 0.9507, 0.9072], ["O", 0.7689, 0.8046, 0.6075], ["Ti", 0.6239, 0.7062, 0.9713], ["O", 0.8309, 0.4521, 0.5245], ["O", 0.993, 0.0028, 0.2081], ["O", 0.9671, 0.6755, 0.7267], ["O", 0.1258, 0.904, 0.034], ["O", 0.5994, 0.5126, 0.5784], ["Ti", 0.1443, 0.7825, 0.5196], ["Ti", 0.108, 0.1179, 0.1598], ["Ti", 0.7268, 0.4499, 0.6473], ["Ti", 0.3475, 0.389, 0.5083], ["O", 0.3936, 0.9512, 0.9013], ["Sn", 0.4092, 0.1657, 0.1266], ["O", 0.2839, 0.8299, 0.4324], ["O", 0.8483, 0.0812, 0.6386], ["O", 0.5194, 0.7642, 0.8707], ["O", 0.0784, 0.6665, 0.4374], ["O", 0.8219, 0.3362, 0.2942], ["Ti", 0.7274, 0.4095, 0.9706], ["O", 0.85, 0.9153, 0.0536], ["Ti", 0.276, 0.5641, 0.6731], ["O", 0.7455, 0.3687, 0.8134], ["O", 0.0638, 0.1312, 0.001]]}, "structure_after_r2scan": {"lattice_angstrom": [[11.477, 0.704, 0.109], [0.704, 11.181, 0.219], [0.109, 0.219, 10.993]], "sites_fractional": [["O", 0.4828, 0.8438, 0.3469], ["O", 0.6359, 0.5437, 0.9678], ["O", 0.1845, 0.7074, 0.6824], ["O", 0.8606, 0.4511, 0.0558], ["O", 0.2786, 0.3254, 0.1782], ["O", 0.907, 0.8567, 0.7703], ["O", 0.5073, 0.2974, 0.1985], ["Ti", 0.827, 0.2844, 0.4377], ["Ti", 0.8956, 0.9027, 0.5657], ["O", 0.8635, 0.072, 0.8681], ["Ti", 0.473, 0.4751, 0.23], ["O", 0.6975, 0.2983, 0.0529], ["O", 0.7151, 0.6472, 0.1571], ["Ti", 0.2274, 0.3538, 0.8414], ["Ti", 0.3504, 0.7598, 0.2966], ["O", 0.2046, 0.6973, 0.3186], ["Ti", 0.8609, 0.6971, 0.7608], ["O", 0.3381, 0.3199, 0.9528], ["O", 0.7744, 0.5795, 0.7022], ["O", 0.202, 0.0975, 0.5629], ["Ti", 0.6683, 0.2657, 0.2239], ["Ti", 0.8028, 0.1694, 0.7283], ["Ti", 0.6787, 0.6775, 0.5629], ["O", 0.9748, 0.2087, 0.4524], ["O", 0.2084, 0.3233, 0.4529], ["O", 0.0487, 0.2778, 0.199], ["Ti", 0.0064, 0.857, 0.1153], ["O", 0.5119, 0.0497, 0.5061], ["O", 0.2985, 0.4007, 0.6917], ["O", 0.139, 0.0092, 0.8147], ["Sn", 0.4379, 0.9005, 0.5149], ["O", 0.6597, 0.9652, 0.9236], ["O", 0.1149, 0.3974, 0.9781], ["O", 0.0489, 0.8506, 0.5276], ["Ti", 0.2502, 0.0775, 0.7176], ["O", 0.4671, 0.296, 0.5373], ["Ti", 0.6135, 0.7503, 0.2665], ["O", 0.693, 0.6816, 0.3987], ["O", 0.9778, 0.7713, 0.2547], ["Sn", 0.1281, 0.7007, 0.8584], ["O", 0.6764, 0.2079, 0.3922], ["O", 0.9354, 0.2372, 0.737], ["O", 0.2336, 0.541, 0.8655], ["Ti", 0.5838, 0.1782, 0.5396], ["Ti", 0.1342, 0.1874, 0.4343], ["Ti", 0.2804, 0.9332, 0.0215], ["Sn", 0.5177, 0.0709, 0.8397], ["O", 0.7818, 0.7392, 0.9098], ["O", 0.4176, 0.65, 0.7393], ["O", 0.3248, 0.8461, 0.1557], ["Ti", 0.7892, 0.499, 0.2082], ["O", 0.6267, 0.1242, 0.7128], ["Ti", 0.0259, 0.1383, 0.8511], ["Ti", 0.403, 0.7993, 0.8064], ["O", 0.5263, 0.137, 0.0015], ["O", 0.6357, 0.4499, 0.2498], ["O", 0.7289, 0.2669, 0.5879], ["O", 0.4786, 0.6483, 0.2589], ["O", 0.8333, 0.9593, 0.4174], ["O", 0.2889, 0.569, 0.5327], ["O", 0.6959, 0.8865, 0.2452], ["O", 0.7115, 0.097, 0.182], ["Ti", 0.5987, 0.9881, 0.1161], ["Ti", 0.0214, 0.4145, 0.1169], ["O", 0.0427, 0.7414, 0.0081], ["O", 0.1318, 0.5244, 0.1647], ["O", 0.3839, 0.4524, 0.3581], ["O", 0.2665, 0.792, 0.9065], ["O", 0.3585, 0.9197, 0.6817], ["O", 0.379, 0.1487, 0.7523], ["Ti", 0.2594, 0.4487, 0.071], ["Ti", 0.0578, 0.6249, 0.298], ["O", 0.9351, 0.5225, 0.2577], ["O", 0.5678, 0.8238, 0.0958], ["O", 0.5611, 0.788, 0.5986], ["O", 0.1579, 0.2266, 0.7907], ["O", 0.2606, 0.0963, 0.0708], ["O", 0.3855, 0.5238, 0.0941], ["Ti", 0.8182, 0.9801, 0.2575], ["O", 0.476, 0.0457, 0.2004], ["O", 0.1734, 0.0991, 0.3036], ["Ti", 0.8166, 0.9209, 0.9052], ["O", 0.8122, 0.7692, 0.5969], ["Ti", 0.6437, 0.7058, 0.9873], ["O", 0.8302, 0.4307, 0.4989], ["O", 0.9689, 0.0226, 0.2137], ["O", 0.9977, 0.6169, 0.7947], ["O", 0.1211, 0.9499, 0.0653], ["O", 0.6112, 0.5279, 0.5775], ["Ti", 0.1647, 0.7257, 0.5029], ["Ti", 0.0919, 0.1112, 0.1559], ["Ti", 0.7321, 0.4346, 0.6378], ["Ti", 0.3277, 0.3964, 0.5029], ["O", 0.4048, 0.9525, 0.9093], ["Sn", 0.3924, 0.1965, 0.1115], ["O", 0.2994, 0.8182, 0.4603], ["O", 0.8549, 0.0499, 0.6272], ["O", 0.548, 0.7631, 0.8658], ["O", 0.0577, 0.6196, 0.4594], ["O", 0.8165, 0.3231, 0.2695], ["Ti", 0.7353, 0.4079, 0.9511], ["O", 0.8553, 0.9087, 0.0673], ["Ti", 0.3029, 0.5699, 0.6988], ["O", 0.7304, 0.3489, 0.7982], ["O", 0.0218, 0.1758, 0.0037]]}, "run_times": ["r²SCAN and HSE06 on the channel's crystal in our DFT code (4 atoms): 11 s on 16 vCPUs (Intel Xeon).", "melt and quench of the insulator on the channel with PET-MAD, 10 runs (288 atoms): 1,511 to 2,549 s each on 16 vCPUs (AMD EPYC).", "r²SCAN relaxation of the stack in our DFT code, 10 runs (378 atoms): 548 to 1,184 s each on 16 vCPUs (Intel Xeon).", "melt, quench and vibrations of the glass with PET-MAD, on its energy's gradient, 6 runs (105 atoms): 10,091 to 10,560 s each on 4 vCPUs (AMD EPYC).", "r²SCAN relaxation of the glass in our DFT code, 6 runs (105 atoms): 224 to 748 s each on 16 vCPUs (AMD EPYC, Intel Xeon).", "levels of the glass in our DFT code, once with HSE06 and twice with dielectric-dependent PBE0, 6 runs (105 atoms): 356 to 1,175 s each on 16 vCPUs (AMD EPYC, Intel Xeon)."]}